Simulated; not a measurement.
{"formula": "Y3SnC", "space_group": "Pm-3m", "property": "surface energy and work function", "of": {"face": "(1 0 0)", "terminations": ["YSn, with Y2C at 2.44 Å beneath it as cut", "Y2C, with YSn at 2.44 Å beneath it as cut"]}, "method": {"name": "r²SCAN on a slab", "program": "dft", "known_error": "In our r²SCAN tests, work functions were 0.2 eV too low on average and up to 0.7 (37 faces of 16 crystals), and five elements' mean surface energies within 21% of measurement; compounds' are untested."}, "notes": ["The surface stress is rough: in our test on one face of a metal, it went from 0.8 to 1.9 N/m with the mesh and the thickness.", "The cut breaks 16.8 Y–Sn (3.46 Å), 16.8 Y–Y (3.46 Å) and 4.2 Y–C (2.44 Å) bonds per nm², for the two new faces together.", "The slab's two sides differ, so its energy and stress are their means, and any pair of numbers is in the order of the terminations.", "The slab is bare and stoichiometric. A learned potential (PET-OMat) chose its cut and starting positions, from which r²SCAN relaxed it, with its middle held. A reconstruction may have been missed, and no other thickness was tried.", "The values leave out spin–orbit coupling."], "structure": {"cell": {"a": 4.887}, "sites": [["Y", "3c", 0, 0.5, 0.5], ["Sn", "1a", 0, 0, 0], ["C", "1b", 0.5, 0.5, 0.5]], "relaxed_in": "r²SCAN", "starting_structure": "a calculated one from the Materials Project", "slab": {"atoms": 15, "thickness_A": 14.7, "surface_cell": {"a": 4.89, "b": 4.89, "gamma": 90.0}}}, "values": {"mean_surface_energy_J_per_m2": 1.06, "work_function_eV": [3.02, 3.33], "mean_tensile_surface_stress_averaged_over_directions_N_per_m": 1.7, "outer_atoms_move_out_from_slab_middle_A": [{"Y": -0.02, "Sn": -0.23}, {"Y": 0.12, "C": -0.08}]}, "ground_state": {"method": "r²SCAN", "program": "dft", "energy_above_hull_meV_per_atom": 0, "magnetic_order": "none"}, "run_times": {"this_property": ["The learned potential PET-OMat, first guess at the structure, which DFT may not use (5 atoms): 6 s on 4 vCPUs (AMD EPYC).", "The learned potential PET-OMat, screening and relaxations of candidate slabs, 3 runs (at most 112 atoms): from 33 s (1 face) to 2.1 min (7 faces) on 16 vCPUs (AMD EPYC), summing to 3.4 min.", "r²SCAN relaxation in a fixed cell, 4 runs (cell with vacuum): from 14 s (15 atoms, 64 k-points, 4 steps) to 2.1 min (60 atoms, 24 k-points, 6 steps) on 16 vCPUs (AMD EPYC), summing to 4.5 min.", "r²SCAN single point, 4 runs: from 24 s (15 atoms, 144 k-points, cell with vacuum) to 32 s (5 atoms, 1,472 k-points) on 4 vCPUs (AMD EPYC), summing to 1.8 min.", "r²SCAN single point, 4 runs: from 33 s (10 atoms, 920 k-points) to 92 s (60 atoms, 40 k-points, cell with vacuum) on 16 vCPUs (AMD EPYC), summing to 4.0 min.", "Together these used 3.3 vCPU-hours.", "These runs were for 4 cuts of its faces together."]}}